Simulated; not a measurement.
{"formula": "La3Ru3Ga", "space_group": "Cmcm", "property": "orbital make-up of the electronic states", "method": {"name": "r²SCAN, with Löwdin's projections of the states", "program": "our DFT code", "known_error": "In our tests on 61 crystals, our DFT code and VASP agreed within 0.05 eV on a centre and 1 point on a share nine times in ten, but another choice of orbitals often changes a share by 10 to 60% of itself, and typically moves a centre by 0.1 eV, or by 0.3 for an early metal's d and 0.7 for a metal's p."}, "notes": ["Our DFT code projects the states on free atoms' orbitals, made orthogonal by Löwdin's method, and our own script averages over energy, so counts and shares are approximate.", "A shell's centre is the mean energy of the middle 80% of its filled states, over all its element's atoms, and its marks are the means around their 10% and 90% points. Its count includes its share of the bonds, so a formally empty shell has one too.", "Energies are from the Fermi level, and states are counted down to −12 eV, or −17 for La 5d, Ga 4s and Ga 4p. A shell may have gaps between its marks, so its centre is a mean and needn't be a level. Weight in a distant band can pull a mark far out, and the centre too.", "Densities of states are of both spins, and are converged to about 5%, except beside narrow peaks and in dips. Those at the Fermi level are averaged over about 0.1 eV, so beside a steep edge they take in its tail.", "The rest of the states lies in shells that aren't named, such as most elements' outer s, or in no orbital, as between the atoms. Most metals' empty p shells aren't projected on, so their neighbours' counts and shares take in part of that weight.", "The d shell of La is wide enough to take in part of the neighbours' states, so its weight in the filled states and at the Fermi level can be too high.", "The f shell of La is empty in the free atom, so its count is mixed in from other states, and its weight in the filled states and at the Fermi level depends much on the projection."], "values": {"filled_shells": {"La 5d": {"electrons_per_atom": 2.1, "centre_eV": -2.12, "lower_mark_eV": -4.3, "upper_mark_eV": -0.6}, "La 4f": {"electrons_per_atom": 0.2, "centre_eV": -1.51, "lower_mark_eV": -2.9, "upper_mark_eV": -0.4}, "Ru 4d": {"electrons_per_atom": 7.4, "centre_eV": -1.85, "lower_mark_eV": -3.1, "upper_mark_eV": -0.6}, "Ga 4s": {"electrons_per_atom": 1.1, "centre_eV": -6.84, "lower_mark_eV": -7.2, "upper_mark_eV": -4.3}, "Ga 4p": {"electrons_per_atom": 2.0, "centre_eV": -2.6, "lower_mark_eV": -4.7, "upper_mark_eV": -0.9}}, "states_at_the_fermi_level_per_eV_per_atom": 0.6, "mean_states_per_eV_per_atom_in_ranges_from_the_fermi_level": {"−1.5 to 0 eV": 1.14, "−0.3 to 0 eV": 0.58, "0 to 0.3 eV": 0.7, "0 to 1.5 eV": 0.86}, "shares_at_the_fermi_level_percent": {"Ru 4d": 45, "La 5d": 30, "Ga 4p": 8, "La 4f": 4, "Ga 4s": 1, "the rest": 11}, "states_at_the_fermi_level_per_eV_per_atom_of_its_element": {"La 5d": 0.42, "La 4f": 0.05, "Ru 4d": 0.64, "Ga 4s": 0.059, "Ga 4p": 0.36}}, "structure": {"cell": {"a": 4.149, "b": 11.241, "c": 13.442}, "sites": [["La", "4c", 0, 0.0271, 0.25], ["La", "8f", 0, 0.3016, 0.106], ["Ru", "4c", 0, 0.7323, 0.25], ["Ru", "8f", 0, 0.4107, 0.5841], ["Ga", "4a", 0, 0, 0]], "relaxed_in": "r²SCAN", "starting_structure": "a calculated one from the Alexandria database"}, "ground_state": {"method": "r²SCAN", "program": "our DFT code", "energy_above_hull_meV_per_atom": 70, "magnetic_order": "none"}, "notes_on_the_results": {"notes": ["Within 1.5 eV of the Fermi level the density of states, per eV and atom and averaged over about 0.1 eV, is highest (1.70) at −1.30 eV. Within 1.5 eV of the Fermi level it is lowest (0.55) at −0.20 eV."]}, "run_times": {"this_property": ["Our DFT code, r²SCAN single point with density of states (14 atoms, 243 k-points, 1,445-point k-mesh for the density of states): 2.2 min on 16 vCPUs (Intel Xeon)."]}}